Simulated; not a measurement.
{"formula": "Ag3FeCl2F6", "space_group": "C2/m", "property": "Bader charges", "method": {"name": "r²SCAN+U (U = 2.5 eV on Fe), with Bader's analysis of the density", "program": "our DFT code", "known_error": "In our tests on over 100 crystals, our DFT code's and VASP's mean charges of an element differed by 0.01 e in the median, and by about 0.3 e at most, in perchlorates, where our DFT code's match a calculation with all the electrons."}, "notes": ["Sites are numbered by element in the order of the structure's list, and are given only where an element's atoms differ by 0.05 e or more.", "A Bader charge is not an oxidation state: in a salt it's usually smaller, and in an alloy it also counts how the atoms share the space.", "Our own script averages the atoms' charges, and gives any maximum of the density on a bond between two like atoms of a non-metal or metalloid to those atoms.", "Electrons between the atoms, as in an electride, count as an atom's unless the density has a maximum there.", "The remaining notes are on the crystal's structure and ground state.", "r²SCAN+U can choose the wrong magnetic order, or give one to a crystal that really has none."], "caution": "The crystal's structure or ground state is in some doubt; see the notes after the results.", "structure": {"cell": {"a": 11.95, "b": 6.465, "c": 5.017, "beta": 94.7}, "sites": [["Ag", "2a", 0, 0, 0], ["Ag", "4f", 0.25, 0.25, 0.5], ["Fe", "2d", 0, 0.5, 0.5], ["Cl", "4i", 0.1846, 0, 0.8146], ["F", "4i", 0.3678, 0, 0.2668], ["F", "8j", 0.0744, 0.2783, 0.3042]], "relaxed_in": "r²SCAN+U (U = 2.5 eV on Fe)", "starting_structure": "a calculated one from the Alexandria database"}, "values": {"mean_charges_e": {"Ag": 0.98, "Fe": 2.13, "Cl": -0.37, "F": -0.72}, "charges_of_unlike_sites_e": {"Ag1": 0.93, "Ag2": 1.0}, "mean_basin_volumes_Å3": {"Ag": 16.9, "Fe": 7.4, "Cl": 24.4, "F": 14.4}}, "ground_state": {"method": "r²SCAN+U", "program": "our DFT code", "energy_above_hull_meV_per_atom": 57, "magnetic_order": "ferrimagnetic", "kind_of_order_is_decided_in_this_method": false}, "notes_on_the_results": {"notes": ["The remaining notes are on the crystal's structure and ground state.", "The magnetic order is undecided, since the runs disagree on how the lowest states rank.", "The crystal comes out as a metal with its U, which suits insulators: a U favours moments, and an order of charges or orbitals that would open a gap can be missed."]}, "run_times": {"this_property": ["Our DFT code, r²SCAN+U single point with Bader charges (12 atoms, 448 k-points, spin-polarised): 88 s on 16 vCPUs (Intel Xeon)."]}}